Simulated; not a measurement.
{"formula": "La2Ir4SnAs3", "space_group": "P-4m2", "property": "electric field gradients and quadrupole couplings", "method": {"name": "r²SCAN", "program": "dft", "known_error": "These runs use's own PAW data, which differ from the ground state's."}, "notes": ["The gradients are for atoms at rest. Vzz is the tensor's principal value of largest size. A coupling is the size of eQVzz/h, for the isotope's tabulated quadrupole moment Q (Stone, IAEA, INDC(NDS)-0833, 2021). A site's number counts its element's sites in the structure's order.", "Spin–orbit coupling is left out, which can move the gradients at and beside Ir and Sn. In our tests it moved some heavy elements' by next to nothing, and Bi's in Bi₂Se₃ by over half."], "caution": "Some of these results are doubtful; see the notes after them.", "structure": {"cell": {"a": 4.257, "c": 10.682}, "sites": [["La", "2g", 0, 0.5, 0.2418], ["Ir", "1a", 0, 0, 0], ["Ir", "1b", 0.5, 0.5, 0], ["Ir", "2g", 0, 0.5, 0.6421], ["Sn", "1c", 0.5, 0.5, 0.5], ["As", "1d", 0, 0, 0.5], ["As", "2g", 0, 0.5, 0.8681]], "relaxed_in": "r²SCAN", "starting_structure": "a calculated one from the Alexandria database"}, "values": {"sites": {"La": {"Vzz_1e21_V_per_m2": 5.59, "asymmetry": 0.88, "isotope": "139La", "quadrupole_coupling_size_MHz": 27.8, "highest_NQR_line_MHz": 5.47}, "Ir1": {"Vzz_1e21_V_per_m2": -15.8, "asymmetry": 0.0, "Vzz_axis": "along c", "isotope": "191Ir", "quadrupole_coupling_size_MHz": 312, "highest_NQR_line_MHz": 156}, "Ir2": {"Vzz_1e21_V_per_m2": -14.4, "asymmetry": 0.0, "Vzz_axis": "along c", "isotope": "191Ir", "quadrupole_coupling_size_MHz": 285, "highest_NQR_line_MHz": 142}, "Ir3": {"Vzz_1e21_V_per_m2": -9.1, "asymmetry": 0.54, "Vzz_axis": "along c (towards a neighbouring As)", "isotope": "191Ir", "quadrupole_coupling_size_MHz": 180, "highest_NQR_line_MHz": 94.0}, "Sn": {"Vzz_1e21_V_per_m2": -16.4, "asymmetry": 0.0}, "As1": {"Vzz_1e21_V_per_m2": -5.72, "asymmetry": 0.0, "isotope": "75As", "quadrupole_coupling_size_MHz": 43.0, "highest_NQR_line_MHz": 21.5}, "As2": {"Vzz_1e21_V_per_m2": -3.49, "asymmetry": 0.19, "isotope": "75As", "quadrupole_coupling_size_MHz": 26.2, "highest_NQR_line_MHz": 13.2}}}, "ground_state": {"method": "r²SCAN", "program": "dft", "energy_above_hull_meV_per_atom": 77, "magnetic_order": "none"}, "notes_on_the_results": {"notes": ["By Löwdin's projections in the DFT code, Ir1's d orbitals hold 8.07 electrons, and dxy + dx²−y² − (dxz + dyz)/2 − dz² is −0.18, with z along the axis of Vzz; Ir2's d orbitals hold 8.07 electrons, and dxy + dx²−y² − (dxz + dyz)/2 − dz² is −0.18, with z along the axis of Vzz; Ir3's d orbitals hold 8.19 electrons, and dxy + dx²−y² − (dxz + dyz)/2 − dz² is +0.01, with z along the axis of Vzz. These counts move charge from anions to cations, so they compare only between sites with like neighbours, and to about 0.03 electron. A positive imbalance makes Vzz more positive, but uneven p orbitals, which aren't counted, often outweigh it.", "The gradient at Ir1, Ir2 and Ir3 is less sure than the known error says.", "At La, Sn, As1 and As2, a coarser mesh of k-points may change the gradient by up to a quarter, or by 0.04 × 10²¹ V/m² where it is small.", "Where the asymmetry is near 1, Vzz's sign and axis say little."]}, "run_times": {"this_property": ["r²SCAN single point with electric field gradients (10 atoms, 1,960 k-points): 3.0 min on 4 vCPUs (Intel Xeon).", "r²SCAN single point with electric field gradients on a coarser k-mesh as a check (10 atoms, 968 k-points): 69 s on 4 vCPUs (Intel Xeon).", "r²SCAN single point (10 atoms, 432 k-points): 40 s on 4 vCPUs (AMD EPYC).", "Together these used 19 vCPU-minutes."]}}